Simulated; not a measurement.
{"reaction": "SnCl3(OEt) → SnHCl3 + MeCHO", "what": "β-Hydride elimination from OEt in trichloro(ethoxo)tin, in the gas", "ligands": {"OEt": "ethoxo"}, "about": "Each species is calculated as one uncharged molecule in vacuum, in its lowest form found, whatever its form in a real solid, liquid or vapour. Molecules are chosen to fill series, and some have never been made.", "series": ["β-Hydride elimination from OEt in MCl3(OEt), in the gas", "β-Hydride elimination from X in SnCl3X, in the gas", "β-Hydride elimination from OEt in Sn(OEt)Z3, in the gas"], "method": {"program": "The DFT code, in Gaussian basis sets, with all electrons and scalar relativity (X2C).", "structures": "Shapes, conformers and spins were searched with the learned potential OrbMol-v2. The lowest few of each spin were then relaxed in PBE0-D3(BJ), which also gave the harmonic vibrations. That used x2c-TZVPPall on C and H, and the energies' basis on other atoms.", "energies": "Single points on those structures, each with a search for lower electronic states, in x2c-TZVPPall (quadruple zeta from K on) with added diffuse functions, and with no counterpoise correction. Open shells are unrestricted, and so is a singlet where that lowers it. Each species has the spin that is lowest in ωB97M-V, which is the main method. ωB97M(2) is a double hybrid.", "CCSD(T)": "On restricted Hartree–Fock orbitals, in x2c-TZVPPall, plus MP2's change on going to x2c-QZVPPall with added diffuse functions. Hf to Hg instead have cc-pwCVTZ-PP and cc-pwCVQZ-PP, with core potentials. The valence is correlated, with any shells just under it, and the rest is frozen. It isn't extrapolated to a complete basis.", "thermal_terms": "An ideal gas at 1 bar, of rigid rotors with PBE0-D3(BJ)'s unscaled harmonic vibrations. The entropy of modes under about 100 cm⁻¹ is damped by Grimme's formula. Only one conformer counts, so entropies and free energies of floppy molecules are rough. All the methods share these terms, and the spin–orbit shift.", "charges_and_bond_orders": "Intrinsic charges and spin populations come from the DFT code's own form of intrinsic atomic orbitals, and bond orders are Wiberg–Mayer indices in similar orbitals.", "spin_orbit_coupling": "Its shift is that of self-consistent two-component PBE0, in a triple-zeta basis with spin–orbit core potentials on heavy atoms. A light degenerate radical has its first-order lowering instead, and a free F, Cl or Br atom has its hydride's shift plus that lowering (an atom's from the DFT code's built-in PBE atom)."}, "check_against_measurements": "This kind of step is unchecked, as the check had no such case. On 16 measured enthalpies of reductive elimination (of H2, CH4, SiH4 or a halogen, mostly from groups 13 and 14), ωB97M-V is off by a mean of 11 kJ/mol (3.7%), and passes the marks that were set beforehand.", "check_of_the_search": "Of 139 random reactions that were searched again, with 2.5 times the effort and other random starts, 0 of 263 species and 2 of 32 saddles came out over 4 kJ/mol lower. The largest fall in a barrier was 41 kJ/mol (13%). The reaction enthalpies moved by a mean of 0.1 kJ/mol (0.04%). That leaves out 1 whose repeat hadn't ended.", "products_less_reactants": {"enthalpy_at_298_K_kJ_per_mol": {"ωB97M-V": 80.7, "PBE0-D3(BJ)": 85.4, "r²SCAN-D4": 87.5, "ωB97M(2)": 84.9, "CCSD(T)": 85.1}, "agreement": "The 5 values agree on its sign. They span 7 kJ/mol, or 8% of ωB97M-V's.", "its_parts_kJ_per_mol": {"ωB97M-V electronic energy": 100.3, "spin–orbit shift": -0.2, "PBE0-D3(BJ) zero-point energy": -20.7, "heating to 298 K": 1.2}, "PBE0-D3(BJ)_entropy_at_298_K_J_per_mol_K": 164, "ωB97M-V_Gibbs_energy_at_1_bar_kJ_per_mol": {"298 K": 32, "500 K": -4, "700 K": -40}, "D3(BJ)_dispersion's_part_of_PBE0's_value_kJ_per_mol": 12.5}, "barrier": {"path": "One step, in the reactant's spin, in which a hydrogen moves from the ligand's β carbon to the centre, through a four-membered ring. No other mechanism was searched, and one may be faster.", "search": "It's the lowest found in 16 tries with the learned potential OrbMol-v2, refined in PBE0-D3(BJ). It was followed downhill to both sides in PBE0-D3(BJ) too.", "check_against_measurements": "This reaction counts as unchecked, as the check had too few cases like it. A check on 9 measured activation energies (of β-hydride elimination from alkyls of B, Al and Ga, and of the decay of SiH4, Si2H6 and GeH4) missed its marks, as only 5 gave a saddle in PBE0. With ωB97M-V added for such saddles, 9 of the same cases give one, and ωB97M-V is off by a mean of 10 kJ/mol (6.3%), and most on Si2H6, whose saddle lies under its products. Its changes between like molecules are 83% off, and too few are clear for a verdict.", "from_the_separate_reactants_to_the_saddle_without_tunnelling": {"enthalpy_at_298_K_kJ_per_mol": {"ωB97M-V": 205.2, "PBE0-D3(BJ)": 196.5, "r²SCAN-D4": 186.9, "ωB97M(2)": 209.9, "CCSD(T)": 211.5}, "agreement": "The 5 values agree on its sign. They span 25 kJ/mol, or 12% of ωB97M-V's.", "its_parts_kJ_per_mol": {"ωB97M-V electronic energy": 222.8, "spin–orbit shift": 0.1, "PBE0-D3(BJ) zero-point energy": -17.2, "heating to 298 K": -0.5}, "PBE0-D3(BJ)_entropy_at_298_K_J_per_mol_K": -4, "ωB97M-V_Gibbs_energy_at_1_bar_kJ_per_mol": {"298 K": 206, "500 K": 206, "700 K": 206}, "D3(BJ)_dispersion's_part_of_PBE0's_value_kJ_per_mol": 0.8}, "saddle_in_PBE0-D3(BJ)": {"imaginary_wavenumber_cm⁻¹": 775, "breaking": [{"bond": "C–H", "length_Å": 1.563, "order": 0.35}, {"bond": "Sn–O", "length_Å": 2.176, "order": 0.32}], "forming": [{"bond": "Sn–H", "length_Å": 1.864, "order": 0.42}], "moving_hydrogen's_intrinsic_charge_e": -0.13, "centre's_intrinsic_charge_e": 1.36, "atoms_Å": "Sn 0.000 0.000 0.000; Cl -2.079 -0.355 0.918; Cl 0.581 2.013 -0.937; Cl 1.348 0.037 1.923; C 0.889 -2.239 -2.832; C -0.079 -1.757 -1.812; O -0.673 -0.623 -1.974; H 1.481 -3.079 -2.468; H 1.528 -1.431 -3.181; H 0.286 -2.586 -3.680; H 0.859 -1.550 -0.579; H -0.603 -2.552 -1.260"}}, "rates": {"method": "Transition-state theory for this one path, with no tunnelling or recrossing. It's capped where the step or its reverse would outrun the collisions of hard spheres 5 Å across. It's the forward rate alone, in the high-pressure limit, so a small molecule at a reactor's pressure can be far slower, and a surface far faster. The rates aren't checked against measurements, and an error of 10 kJ/mol changes one 8-fold at 300 °C. The methods share their entropies, whose error can be tenfold too, and isn't in the spread.", "200 °C": {"log10_of_the_rate_per_s": {"ωB97M-V": -9.8, "PBE0-D3(BJ)": -8.8, "r²SCAN-D4": -7.8, "ωB97M(2)": -10.3, "CCSD(T)": -10.5}, "spread_across_methods_in_powers_of_ten": 2.7, "in_ωB97M-V": {"set_by": "the saddle", "ΔH_kJ_per_mol": 205, "log10_of_the_prefactor_of_exp(−ΔH/RT)_per_s": 12.9}}, "300 °C": {"log10_of_the_rate_per_s": {"ωB97M-V": -5.7, "PBE0-D3(BJ)": -4.9, "r²SCAN-D4": -4.1, "ωB97M(2)": -6.2, "CCSD(T)": -6.3}, "spread_across_methods_in_powers_of_ten": 2.2, "in_ωB97M-V": {"set_by": "the saddle", "ΔH_kJ_per_mol": 205, "log10_of_the_prefactor_of_exp(−ΔH/RT)_per_s": 13.0}}, "400 °C": {"log10_of_the_rate_per_s": {"ωB97M-V": -2.8, "PBE0-D3(BJ)": -2.2, "r²SCAN-D4": -1.4, "ωB97M(2)": -3.2, "CCSD(T)": -3.3}, "spread_across_methods_in_powers_of_ten": 1.9, "in_ωB97M-V": {"set_by": "the saddle", "ΔH_kJ_per_mol": 205, "log10_of_the_prefactor_of_exp(−ΔH/RT)_per_s": 13.1}}}, "species": [{"species": "SnCl3(OEt)", "name": "trichloro(ethoxo)tin", "formula": "C2H5Cl3OSn", "spin": "singlet", "starts_relaxed": {"by the learned potential": 24, "by DFT, until clearly higher": 3}, "in_PBE0-D3(BJ)": {"bonds_to_the_centre": [{"ligand": "Cl", "count": 1, "distances_Å": {"Sn–Cl": 2.288}, "bond_order": 0.87, "relaxed_force_constant_N_per_m": 252, "ligand's_intrinsic_charge_e": -0.33}, {"ligand": "Cl", "count": 2, "distances_Å": {"Sn–Cl": 2.299}, "bond_order": 0.83, "relaxed_force_constant_N_per_m": 239, "ligand's_intrinsic_charge_e": -0.35}, {"ligand": "OEt", "count": 1, "distances_Å": {"Sn–O": 1.933}, "bond_order": 0.76, "relaxed_force_constant_N_per_m": 348, "ligand's_intrinsic_charge_e": -0.41}], "angles_degrees": {"Cl–Sn–Cl": [109, 111], "Cl–Sn–O": [107, 109, 112]}, "centre's_charge_e": {"intrinsic": 1.44, "Bader": 2.17}, "dipole_moment_D": 2.06, "highest_filled_level_eV": -8.65, "orbital_gap_eV": 5.97, "zero_point_energy_kJ_per_mol": 194.0, "entropy_at_298_K_J_per_mol_K": 442, "strongest_harmonic_infrared_bands_[cm⁻¹,km/mol]": [[392, 69], [401, 67], [1097, 118], [1119, 65], [3032, 48]], "atoms_Å": "Sn 0.000 0.000 0.000; Cl -1.381 -1.275 -1.304; Cl -0.357 -0.556 2.202; Cl 2.209 -0.395 -0.520; C 1.023 2.950 1.274; C 0.552 2.866 -0.157; O -0.423 1.851 -0.362; H 0.180 3.084 1.953; H 1.564 2.045 1.571; H 1.710 3.790 1.401; H 0.061 3.796 -0.454; H 1.403 2.715 -0.832"}}, {"species": "SnHCl3", "name": "trichlorohydridotin", "formula": "HCl3Sn", "spin": "singlet", "starts_relaxed": {"by the learned potential": 16, "by DFT, until clearly higher": 3}, "in_PBE0-D3(BJ)": {"bonds_to_the_centre": [{"ligand": "H", "count": 1, "distances_Å": {"Sn–H": 1.694}, "bond_order": 0.86, "relaxed_force_constant_N_per_m": 234, "ligand's_intrinsic_charge_e": -0.12}, {"ligand": "Cl", "count": 3, "distances_Å": {"Sn–Cl": 2.302}, "bond_order": 0.85, "relaxed_force_constant_N_per_m": 241, "ligand's_intrinsic_charge_e": -0.35}], "angles_degrees": {"Cl–Sn–Cl": [107], "Cl–Sn–H": [112]}, "centre's_charge_e": {"intrinsic": 1.18, "Bader": 1.91}, "dipole_moment_D": 2.01, "highest_filled_level_eV": -9.43, "orbital_gap_eV": 7.14, "zero_point_energy_kJ_per_mol": 27.5, "entropy_at_298_K_J_per_mol_K": 344, "strongest_harmonic_infrared_bands_[cm⁻¹,km/mol]": [[130, 10], [379, 12], [391, 166], [550, 106], [1995, 54]], "atoms_Å": "Sn 0.000 0.000 0.000; H 0.403 -1.642 0.093; Cl 0.072 0.768 -2.169; Cl 1.448 1.296 1.235; Cl -2.123 0.397 0.797"}}, {"species": "MeCHO", "name": "acetaldehyde", "formula": "C2H4O", "smiles": "CC=O", "spin": "singlet"}], "run_times": ["search over shapes, conformers and spins, with the learned potential OrbMol-v2, 3 runs (5 to 12 atoms): 15 to 63 s each on 4 vCPUs (AMD EPYC).", "PBE0-D3(BJ) relaxations and vibrations, in the DFT code (12 atoms): 230 s on 8 vCPUs (AMD EPYC).", "single points in four functionals, with PBE0's charges and bond orders, in the DFT code, 2 runs (12 atoms): 118 to 131 s each on 8 vCPUs (AMD EPYC).", "PBE0-D3(BJ) relaxations and vibrations, in the DFT code, 2 runs (5 to 7 atoms): 23 to 169 s each on 4 vCPUs (AMD EPYC).", "single points in four functionals, with PBE0's charges and bond orders, in the DFT code, 2 runs (5 to 7 atoms): 18 to 54 s each on 4 vCPUs (AMD EPYC).", "PBE0 single points without and with spin–orbit coupling, in the DFT code, 4 runs (5 to 12 atoms): 4 to 24 s each on 4 vCPUs (AMD EPYC).", "CCSD(T) in a triple-zeta basis, and MP2 in a quadruple-zeta one, in the DFT code, 2 runs (12 atoms): 154 to 161 s each on 16 vCPUs (AMD EPYC).", "CCSD(T) in a triple-zeta basis, and MP2 in a quadruple-zeta one, in the DFT code (5 atoms): 21 s on 8 vCPUs (AMD EPYC).", "CCSD(T) in a triple-zeta basis, and MP2 in a quadruple-zeta one, in the DFT code (7 atoms): 10 s on 4 vCPUs (AMD EPYC).", "search for the saddle point, with the learned potential OrbMol-v2 (12 atoms): 127 s on 4 vCPUs (AMD EPYC).", "PBE0-D3(BJ) saddle search and vibrations, in the DFT code (12 atoms): 516 s on 8 vCPUs (AMD EPYC)."]}